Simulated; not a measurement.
{"formula": "Sc4ZnGeC2", "space_group": "P-6m2", "property": "optical response and colour of a metal", "method": {"name": "r²SCAN", "program": "dft", "known_error": "In our tests on 21 metals, its reflectance near 633 nm missed the measured one by 4 percentage points in the median, but by 19 to 28 in copper, TiN and AuAl₂, and in an earlier test by 38 in VN."}, "notes": ["The spectrum is that of independent particles, without local fields or spin–orbit coupling. The free electrons' damping isn't calculated, but taken as 0.1 eV. The transitions between bands are smeared by 0.1 eV, and their lifetimes, which would smooth peaks and dips, are left out.", "A reflectance is a flat surface's at normal incidence, and the colour is that of its mirror reflection in daylight. They and ε are means over polarisations. The film is free-standing and has that mean ε, and the sunlight is AM1.5G. The sphere is far smaller than the wavelength, and a value for a range is a mean over photon energy.", "These are the figures of the magnetic order that is given, and can change much with that order. The plasma energy and colour can be far off if the moments are false.", "The lowest plasmon is taken as the first energy at which ε₁ rises through zero with an ε₂ under 2, or under 5 if that zero is sharp. The strongest peak of energy loss can lie far higher. Over 8 eV ε₁ often grazes zero, so the plasmon can be many eV wide, and another zero could have counted. Its energy hasn't been tested against measurement.", "The remaining notes are on the crystal's structure and ground state.", "r²SCAN can give a metal moments that are too large, or that the real one lacks, and can choose the wrong order."], "caution": "The crystal's structure or ground state is in some doubt; see the notes after the results.", "structure": {"cell": {"a": 3.334, "c": 14.004}, "sites": [["Sc", "2g", 0, 0, 0.3428], ["Sc", "2h", "1/3", "2/3", 0.1673], ["Zn", "1a", 0, 0, 0], ["Ge", "1d", "1/3", "2/3", 0.5], ["C", "2i", "2/3", "1/3", 0.2526]], "relaxed_in": "r²SCAN", "starting_structure": "a calculated one from the Open Quantum Materials Database"}, "values": {"unscreened_plasma_energy_of_free_electrons_eV": 3.87, "least_unscreened_plasma_energy_over_polarisations_eV": 0.7, "polarisation_of_plasmon_and_onset": "across c", "lowest_plasmon_eV": 13.09, "interband_onset_eV": null, "reflectance_percent": {"450 nm": 45, "550 nm": 52, "633 nm": 53, "650 nm": 53}, "permittivity_at_633_nm": {"ε1": -0.53, "ε2": 16}, "interband_ε2": {"0.5 eV": 17, "0.75 eV": 19, "1 eV": 16, "1.25 eV": 19, "1.5 eV": 21, "2 eV": 15, "3 eV": 8.0, "5 eV": 5.7}, "plasmonic_quality_−ε1/ε2_at_633_nm": 0.03, "colour_CIELAB": {"L*": 77, "a*": -1, "b*": 8, "C*": 8}, "sunlight_absorbed_by_an_opaque_piece_percent": 48, "daylight_through_a_10_nm_film_percent": 32, "width_of_hyperbolic_range_eV": 0.35, "absorption_of_a_small_sphere_in_water_um2_per_um3": {"400 to 700 nm": 21, "700 to 1350 nm": 5.6}, "mean_interband_ε2_from_800_to_2500_nm": 18}, "ground_state": {"method": "r²SCAN", "program": "dft", "energy_above_hull_meV_per_atom": 109, "magnetic_order": "ferromagnetic", "kind_of_order_is_decided_in_this_method": false}, "notes_on_the_results": {"notes": ["The free electrons' plasma energy is 3.87 eV (4.7 across c and 0.7 along c). The plasmon is given for light polarised across c, where the crystal conducts best. That polarisation's ε₁ first rises through zero at 1.10 eV, but with an ε₂ of 20 that is too damped to count as a plasmon. The lowest zero that is sharp, or has little loss, is the plasmon at 13.09 eV.", "Up to 8 eV, the mean ε₂ of the transitions between bands has local peaks of 24 at 1.6 eV and 8.2 at 5.4 eV. For light polarised across c, the ε₂ of the transitions between bands is already over 1 at 0.3 eV, the lowest energy that is looked at, so no onset is given. A clear window, in which it stays under 1 just above the plasmon, is looked for only where the plasmon lies under 5 eV.", "At 633 nm, by axis, ε is −5.8 + 17i across c and 9.9 + 13i along c. Depending on the polarisation, it reflects 59% across c and 41% along c, a contrast of 18 points.", "Between 0.5 and 5 eV, a small sphere of it in water absorbs with its most prominent peak at 4.92 eV, where its cross-section for each volume is 67 μm² per μm³ and ε is −0.70 + 5.7i for the polarisation that absorbs most. The sphere's plasmon needs ε₁ near −3.5 and a small ε₂.", "From 0.3 eV, the lowest energy that is looked at, to 0.65 eV the crystal is hyperbolic: ε₁ is negative for one polarisation and positive for another, and in both larger in size than ε₂. The loss matters least at 0.40 eV, where ε is −107 + 56i across c and 25 + 9.5i along c. Its upper end is set by the negative ε₁, and just beyond it ε is −30 + 31i across c.", "The remaining notes are on the crystal's structure and ground state.", "The magnetic order is undecided, since the lowest states are too close to rank with confidence."]}, "run_times": {"this_property": ["r²SCAN single point with independent-particle optics (8 atoms, 900 k-points, 102 bands, k·p interpolation between the k-points, spin-polarised): 3.5 min on 4 vCPUs (Intel Xeon)."]}}